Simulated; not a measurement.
{"formula": "CuHPO3·2H2O", "space_group": "P2_1/c", "property": "magnetic ordering temperature, exchange couplings and magnons", "method": {"name": "r²SCAN+rVV10 fit to collinear orders' energies, with a classical Monte Carlo", "program": "The DFT code and UppASD 6.0.2", "known_error": "Our tests had too few crystals with such spins to give its error."}, "notes": ["These values belong to the calculated collinear order, which may well not be the real one, and another order would have others.", "The couplings are from the energies of collinear orders, with the relaxed crystal held. 14 runs were made, in cells of up to 96 atoms. The k-meshes have 12 to 24 points.", "This fit gave KCuF₃ five times its measured temperature, so with spins on Cu its temperatures may be far too high.", "The model leaves out anisotropy, which can hold a collinear order against a small gain.", "The Curie–Weiss temperature is much rougher than an ordering temperature, and can have the wrong sign where couplings compete.", "A coupling's neighbours are the number of such pairs that an atom of its first site has, on average.", "With the same couplings, quantum spins S would have mean-field and Curie–Weiss temperatures (S + 1)/S times as large as these classical ones.", "The remaining notes are on the crystal's structure and ground state.", "r²SCAN binds monovalent Cu in oxides too weakly against divalent Cu and the metal, by about 0.1 eV for each Cu atom in our test against measurement. So it makes Cu₂O unstable against CuO and Cu, though the real one is stable.", "Without a U, the gap in r²SCAN+rVV10 of a compound with moments on an open d shell can be several times too narrow.", "r²SCAN+rVV10 can choose the wrong magnetic order, or give one to a crystal that really has none."], "caution": "Some of these results are doubtful; see the notes after them.", "values": {"neel_temperature_K": null, "mean_field_temperature_K": null, "curie_weiss_temperature_K": -15, "model_keeps_the_order": false, "magnon_bandwidth_meV": null, "mean_spins_with_what_they_induce_μB": {"Cu": 1.0}, "chief_couplings": [{"pair": "Cu–Cu", "distance_Å": 3.07, "neighbours": 1, "spins": "opposed", "J_meV": -0.59}, {"pair": "Cu–Cu", "distance_Å": 4.6, "neighbours": 1, "spins": "opposed", "J_meV": 0.05}, {"pair": "Cu–Cu", "distance_Å": 5.33, "neighbours": 2, "spins": "opposed", "J_meV": 0.02}, {"pair": "Cu–Cu", "distance_Å": 5.4, "neighbours": 2, "spins": "parallel", "J_meV": 0.03}, {"pair": "Cu–Cu", "distance_Å": 5.97, "neighbours": 2, "spins": "parallel", "J_meV": -0.03}, {"pair": "Cu–Cu", "distance_Å": 6.18, "neighbours": 2, "spins": "opposed", "J_meV": -2.04}, {"pair": "Cu–Cu", "distance_Å": 6.67, "neighbours": 2, "spins": "opposed", "J_meV": 0.39}]}, "structure": {"cell": {"a": 7.062, "b": 7.198, "c": 8.766, "beta": 110.49}, "sites": [["Cu", "4e", 0.2276, 0.0314, 0.0844], ["H", "4e", 0.1275, 0.5541, 0.9271], ["H", "4e", 0.284, 0.2491, 0.3812], ["H", "4e", 0.3607, 0.5549, 0.2553], ["H", "4e", 0.4182, 0.0816, 0.6413], ["H", "4e", 0.5025, 0.1982, 0.01], ["P", "4e", 0.0859, 0.7126, 0.828], ["O", "4e", 0.0996, 0.6631, 0.6631], ["O", "4e", 0.1303, 0.2255, 0.1963], ["O", "4e", 0.2462, 0.6393, 0.4131], ["O", "4e", 0.3616, 0.2274, -0.0012], ["O", "4e", 0.4685, 0.5236, 0.2147]], "relaxed_in": "r²SCAN+rVV10", "starting_structure": "a measured one from the Crystallography Open Database"}, "ground_state": {"method": "r²SCAN+rVV10", "program": "dft", "energy_above_hull_meV_per_atom": 117, "magnetic_order": "antiferromagnetic"}, "notes_on_the_results": {"notes": ["They are fitted to E = −Σ J e·e over pairs of unit vectors, so a positive J favours parallel spins. There are 7 couplings, out to 6.7 Å, which take in those of longer bonds. The fit misses the energies by 0.01 meV per spin, where those energies span 4.4 meV per spin.", "All of one atom's couplings add up to: Cu +3.81 meV. In such a sum each counts as positive where it favours this order. In the model, parallel spins lie 3.8 meV per spin above this order, with the structure held.", "Cooled in UppASD, the model ends in a spiral or canted state, 0.59 meV per spin below this order. That gain is 23.5% of the cooled state's energy. In that state the Cu–Cu pairs at 3.07 Å that are opposed in this order have a mean cosine of −0.24, and the Cu–Cu pairs at 6.67 Å that are opposed in this order have a mean cosine of +0.92.", "In a classical Monte Carlo (UppASD) the cooled state orders at 8.0 K, against 19 K in mean field. Since that state isn't the collinear order that was calculated, neither of its temperatures is given as a value."]}, "run_times": {"this_property": ["r²SCAN+rVV10 single point, 14 runs (spin-polarised): from 9 s to 36 s (both of those: 96 atoms, 12 k-points) on 16 vCPUs, summing to 5.1 min.", "UppASD, classical Heisenberg Monte Carlo temperature scan with the model's ground state (4 spins and 24 couplings per cell, supercells of some thousands of spins): 1.8 min on 16 vCPUs (AMD EPYC).", "Together these used 1.8 vCPU-hours."]}}